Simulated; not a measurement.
{"formula": "MnRhIrPt", "space_group": "Pmmm", "property": "relaxed structure and formation energy", "method": {"name": "r²SCAN", "program": "dft", "known_error": "On magnetic metals in our tests, it missed measured formation enthalpies by 0.08 eV per atom and volumes by 2% on average. Its competing phases and elements may have used any of our builds. Put on one zero, their energies agreed within 0.13 meV per atom in nine of ten, but about one magnetic run in fifty ended in another state."}, "notes": ["A learned potential took the relaxation's first steps, and DFT finished it. No distortion of lower symmetry was looked for, except any that an order of spins or orbitals brings, so the crystal may be unstable against one.", "The values with spin–orbit coupling rest on a further run, with no atom moved and the spins started along c. All the others leave it out.", "The hull is built from a list of measured and predicted phases of these elements, in the same method. Most of those were relaxed by a learned potential and then loosely by DFT, which in a few left the potential's cell as it was.", "In our tests the cohesive energies of 22 transition metals missed by 0.4 eV per atom on average, and a compound carries its elements' errors in proportion.", "The states at the Fermi level are averaged over about 0.1 eV.", "Our list of phases has no other structure of this formula, so none was compared.", "r²SCAN can give a metal moments that are too large, or that the real one lacks, and can choose the wrong order."], "values": {"formation_energy_eV_per_atom": -0.316, "energy_above_hull_meV_per_atom": 78, "cohesive_energy_eV_per_atom": 5.68, "band_gap_eV": 0.0, "states_at_fermi_level_per_eV_per_atom": 0.67, "unenhanced_sommerfeld_coefficient_mJ_per_K2_per_mol_of_atoms": 1.57, "density_g_per_cm3": 15.97, "volume_Å3_per_atom": 14.17, "magnetic_order": "antiferromagnetic", "kind_of_order_is_decided_in_this_method": true, "net_moment_μB_per_formula_unit": 0.0, "formation_energy_with_spin_orbit_eV_per_atom": -0.317, "band_gap_with_spin_orbit_eV": 0.0, "states_at_fermi_level_with_spin_orbit_per_eV_per_atom": 0.69, "dimensions_of_bonding": 3, "is_polar": false, "nearest_neighbours_Å": {"Mn–Ir": 2.71, "Rh–Pt": 2.71}, "neighbours": {"Mn": "4 Ir at 2.71 Å, 4 Pt at 2.72 Å and 4 Rh at 2.72 Å [cuboctahedron]", "Rh": "4 Pt at 2.71 Å, 4 Ir at 2.72 Å and 4 Mn at 2.72 Å [cuboctahedron]", "Ir": "4 Mn at 2.71 Å, 4 Rh at 2.72 Å and 4 Pt at 2.72 Å [cuboctahedron]", "Pt": "4 Rh at 2.71 Å, 4 Mn at 2.72 Å and 4 Ir at 2.72 Å [cuboctahedron]"}, "shortest_distances_of_other_pairs_Å": {"Mn–Mn": 3.83, "Rh–Rh": 3.83, "Ir–Ir": 3.83, "Pt–Pt": 3.83}, "lowest_mixture_of_other_formulas": [{"formula": "MnPt", "space_group": "P4/mmm", "share_of_atoms": 0.5, "formation_energy_eV_per_atom": -0.76, "structure_is_from": "the Materials Project"}, {"formula": "Rh4Ir5", "space_group": "I4/mmm", "share_of_atoms": 0.375, "formation_energy_eV_per_atom": -0.028, "structure_is_from": "OQMD"}, {"formula": "Rh2Ir", "space_group": "Immm", "share_of_atoms": 0.125, "formation_energy_eV_per_atom": -0.025, "structure_is_from": "Alexandria"}], "energy_above_that_mixture_meV_per_atom": 78}, "structure": {"cell": {"a": 3.826, "b": 3.826, "c": 3.873}, "sites": [["Mn", "1a", 0, 0, 0], ["Rh", "1d", 0.5, 0, 0.5], ["Ir", "1f", 0.5, 0.5, 0], ["Pt", "1g", 0, 0.5, 0.5]], "relaxed_in": "r²SCAN", "before_relaxation": {"source": "a calculated one from the Alexandria database", "space_group": "Pmmm", "cell": {"a": 3.828, "b": 3.853, "c": 3.883}, "sites": [["Mn", "1a", 0, 0, 0], ["Rh", "1d", 0.5, 0, 0.5], ["Ir", "1f", 0.5, 0.5, 0], ["Pt", "1g", 0, 0.5, 0.5]]}}, "notes_on_the_results": {"notes": ["The formation energy is relative to antiferromagnetic δ-Mn (lower in r²SCAN than its usual form), fcc Rh, fcc Ir and fcc Pt."]}, "run_times": {"relaxation_and_ground_state": ["The learned potential PET-OMat, first guess at the structure, which DFT may not use (4 atoms): 8 s on 4 vCPUs (AMD EPYC).", "r²SCAN single point, 15 runs (spin-polarised): from 6 s (4 atoms, 150 k-points) to 21 s (8 atoms, 350 k-points, light settings) on 4 vCPUs (Intel Xeon), summing to 3.6 min.", "r²SCAN single point (8 atoms, 800 k-points, spin-polarised): 17 s on 16 vCPUs (AMD EPYC).", "r²SCAN relaxation, 3 runs (spin-polarised): from 9 s (4 atoms, 686 k-points, 5 steps) to 17 s (8 atoms, 800 k-points, 4 steps) on 16 vCPUs (AMD EPYC), summing to 40 s.", "r²SCAN single point with band energies (8 atoms, 800 k-points, bands at 304 k-points, spin-polarised): 24 s on 16 vCPUs (AMD EPYC).", "r²SCAN single point with density of states (8 atoms, 160 k-points, 1,280-point k-mesh for the density of states, spin-polarised): 11 s on 16 vCPUs (AMD EPYC).", "r²SCAN+SOC single point with density of states (8 atoms, 160 k-points, 1,280-point k-mesh for the density of states): 51 s on 16 vCPUs (AMD EPYC).", "Together these used 53 vCPU-minutes."]}}